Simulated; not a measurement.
{"material": "LaAl₀.₇₅Sc₀.₂₅O₃/K₀.₅Na₀.₅TaO₃ on LaAl₀.₇₅Sc₀.₂₅O₃(001)", "family": "junctions of perovskite oxides", "design": {"substrate": "LaAl0.75Sc0.25O3", "face": "001", "first": "LaAl0.75Sc0.25O3", "second": "K0.5Na0.5TaO3"}, "junction": "LaAl₀.₇₅Sc₀.₂₅O₃/K₀.₅Na₀.₅TaO₃ on LaAl₀.₇₅Sc₀.₂₅O₃(001)", "structure": "perovskite", "substrate": "LaAl₀.₇₅Sc₀.₂₅O₃", "face": "(001)", "method": {"program": "dft", "version": "0.2.0 for most permittivities and relaxations of superlattices", "settings": "PAW at 520 eV. Each layer is relaxed in r²SCAN as a strained bulk crystal. Its band edges are those of a dielectric-dependent hybrid, which is PBE0 with its share of exact exchange set once to the inverse of the layer's electronic permittivity in r²SCAN. r²SCAN adds the shifts from a finer k-mesh and from spin–orbit coupling. The potentials at the atoms of an r²SCAN superlattice line up the two layers, whose middles are held while the interfaces relax, and the barriers are the mean of its two interfaces'."}, "check_against_measurements": {"summary": "The barrier for holes was compared with five measured junctions (Schafranek et al., 2011; Treske et al., 2015; Baniecki et al., 2017; Kim et al., 2019; Hoffmann et al., 2026), which are too few for a verdict. Two of the five are photoemission values that their authors think 0.3 and 0.4 eV too small, and two more junctions were left out since laboratories disagree. Its mean error was 0.58 eV in a value, more than the measured values' mean size of 0.34 eV, and 0.43 eV in a change between two junctions, which beats predicting no change (0.73 eV) only through one of the five. Two barriers calculated as 1.1 eV were measured as 0.16 and 0.30 eV, and one calculated as −0.54 eV as 0.15 eV. HSE06, which hadn't been chosen beforehand, did better on the same five, with 0.37 eV in a value and 0.16 eV in a change. The barrier for electrons did worse than predicting no change, with a mean error of 1.2 eV on six junctions, whose values were derived from valence offsets and gaps, or from tunnelling fits that their authors call underestimates (Kim et al., 2017 and 2019; Cho et al., 2021). Alloys and the gaps are unchecked.", "properties": {"barrier for holes": {"bar": "missed, with too few cases, an error in a change of 0.43 eV, against a bar of 0.35 and 0.73 for predicting no change, and an error in a value of 0.58 eV, against a bar of 0.17", "least_change_taken_as_resolved": "0.75 eV"}}, "failed": {"barrier for electrons": "an error in a change of 0.83 eV, against a bar of 0.13 and 0.27 for predicting no change"}}, "warnings": "An alloy is one small ordered cell, the interfaces are undoped, and the atoms don't vibrate. Whether a layer could be grown, or would relax its strain, separate or take another structure, is untested. Each bulk layer keeps a centre of inversion, so a ferroelectric is calculated unpolarised. The superlattice's free planes can polarise. In five junctions with a titanate, barring their moves in the plane changed the r²SCAN line-up by up to 0.05 eV. Relaxed in the DFT code's r²SCAN, eleven alloys' lattice constants lay from 0.1% below to 0.8% above the interpolated ones, so an alloy's strains can be out by that much. Two B cations in equal amounts are in rock-salt order, whose gap may be far from a random alloy's. The layers share an AO plane at one interface and a BO₂ plane at the other, and the barriers are the mean of the two. Those planes leave no charge even where the cations' valences differ, so any electron gas is left out.", "definitions": "The barrier for electrons is the second layer's conduction edge less the first's, and that for holes is the first's valence edge less the second's. Of the four methods, the last is the result, and the only one that the check against measurements speaks of. The substrate only sets the lattice in the plane. Strain is positive under tension, against a lattice that in an alloy is interpolated linearly between calculated ones.", "barriers_from_the_first_layer_into_the_second_eV": {"r²SCAN": {"electrons": -1.892, "holes": 0.29}, "HSE06": {"electrons": -1.824, "holes": 0.228}, "dielectric-dependent hybrid": {"electrons": -1.862, "holes": 0.147}, "that hybrid with spin–orbit coupling": {"electrons": -2.011, "holes": 0.173}}, "calculated_alignment": "staggered (type II)", "layers": [{"material": "LaAl₀.₇₅Sc₀.₂₅O₃", "is_an_ordered_model_of_an_alloy": true, "strains_along_the_cell_vectors_in_the_plane_percent": [0.0, 0.0], "principal_strains_in_the_plane_percent": [0.0, 0.0], "strain_along_the_growth_percent": 0.28, "mean_bonds_A": {"Al–O": 1.918, "Sc–O": 2.054}, "mean_B_O_B_angles_degrees": {"in the plane": 162.6, "across the plane": 165.8}, "electronic_permittivity_r2scan": 4.49, "share_of_exact_exchange": 0.223, "orbitals_of_the_edges_r2scan": {"valence": {"O 2p": 0.975, "La 5p": 0.013, "La 4f": 0.007}, "conduction": {"O 2s": 0.048, "O 2p": 0.045, "Sc 3d": 0.005, "La 5d": 0.798, "La 4f": 0.103}}, "gap_eV": {"r²SCAN": 4.489, "HSE06": 5.442, "dielectric-dependent hybrid": 5.95, "that hybrid with spin–orbit coupling": 5.934}, "structure_before_relaxing_A": {"symbols": ["O", "O", "O", "O", "O", "O", "O", "O", "O", "O", "O", "O", "Al", "Al", "Al", "Sc", "La", "La", "La", "La"], "cell": [[5.455, 0.0, 0.0], [0.0, 5.455, 0.0], [0.0, 0.0, 7.715]], "positions": [[1.227375, 1.500125, -0.192863], [3.954875, 1.227375, 0.192863], [1.500125, 4.227625, -0.192863], [4.227625, 3.954875, 0.192863], [0.272766, 0.0, 1.92875], [2.454734, 2.7275, 1.92875], [1.227375, 1.500125, 4.050363], [3.954875, 1.227375, 3.664637], [1.500125, 4.227625, 4.050363], [4.227625, 3.954875, 3.664637], [-0.272766, 0.0, 5.78625], [3.000266, 2.7275, 5.78625], [0.0, 0.0, 0.0], [2.7275, 2.7275, 0.0], [0.0, 0.0, 3.8575], [2.7275, 2.7275, 3.8575], [2.7275, 0.0, 1.92875], [0.0, 2.7275, 1.92875], [2.7275, 0.0, 5.78625], [0.0, 2.7275, 5.78625]]}, "structure_after_relaxing_A": {"symbols": ["O", "O", "O", "O", "O", "O", "O", "O", "O", "O", "O", "O", "Al", "Al", "Al", "Sc", "La", "La", "La", "La"], "cell": [[5.455, 0.0, 0.0], [0.0, 5.455, 0.0], [-0.006504, 0.053636, 7.736385]], "positions": [[1.435989, 1.328156, 7.519598], [4.182987, 1.446233, 0.086456], [1.265509, 4.062403, 7.64993], [4.012507, 4.18048, 0.216788], [0.221781, 0.119049, 1.905004], [2.511559, 2.645887, 1.833082], [1.045246, 1.580172, 4.073898], [3.896741, 1.071463, 3.769701], [1.551755, 4.437173, 3.966685], [4.403251, 3.928464, 3.662487], [5.226715, -0.065413, 5.831381], [2.936937, 2.862749, 5.903304], [-0.0, -0.0, -0.0], [2.7275, 2.7275, 0.0], [-0.003252, 0.026818, 3.868193], [2.724248, 2.754318, 3.868193], [2.721684, 0.005462, 1.889755], [0.008209, 2.706698, 1.873602], [2.726812, 0.048174, 5.846631], [-0.014712, 2.801938, 5.862783]]}}, {"material": "K₀.₅Na₀.₅TaO₃", "is_an_ordered_model_of_an_alloy": true, "strains_along_the_cell_vectors_in_the_plane_percent": [-2.01, -2.01], "principal_strains_in_the_plane_percent": [-2.01, -2.01], "strain_along_the_growth_percent": 1.86, "mean_bonds_A": {"Ta–O": 1.97}, "mean_B_O_B_angles_degrees": {"in the plane": 162.1, "across the plane": 180.0}, "electronic_permittivity_r2scan": 4.79, "share_of_exact_exchange": 0.209, "orbitals_of_the_edges_r2scan": {"valence": {"O 2p": 0.999}, "conduction": {"O 2p": 0.025, "Ta 5d": 0.975}}, "gap_eV": {"r²SCAN": 2.887, "HSE06": 3.845, "dielectric-dependent hybrid": 4.235, "that hybrid with spin–orbit coupling": 4.096}, "structure_before_relaxing_A": {"symbols": ["O", "O", "O", "O", "O", "O", "O", "O", "O", "O", "O", "O", "Ta", "Ta", "Ta", "Ta", "K", "Na", "K", "Na"], "cell": [[5.455, 0.0, 0.0], [0.0, 5.455, 0.0], [0.0, 0.0, 7.969593]], "positions": [[1.227375, 1.500125, -0.199238], [3.954875, 1.227375, 0.199238], [1.500125, 4.227625, -0.199238], [4.227625, 3.954875, 0.199238], [0.272753, 0.0, 1.992398], [2.454747, 2.7275, 1.992398], [1.500125, 1.227375, 4.184034], [4.227625, 1.500125, 3.785558], [1.227375, 3.954875, 4.184034], [3.954875, 4.227625, 3.785558], [-0.272753, 0.0, 5.977195], [3.000253, 2.7275, 5.977195], [0.0, 0.0, 0.0], [2.7275, 2.7275, 0.0], [0.0, 0.0, 3.984796], [2.7275, 2.7275, 3.984796], [2.7275, 0.0, 1.992398], [0.0, 2.7275, 1.992398], [2.7275, 0.0, 5.977195], [0.0, 2.7275, 5.977195]]}, "structure_after_relaxing_A": {"symbols": ["O", "O", "O", "O", "O", "O", "O", "O", "O", "O", "O", "O", "Ta", "Ta", "Ta", "Ta", "K", "Na", "K", "Na"], "cell": [[5.455, 0.0, 0.0], [0.0, 5.455, 0.0], [0.0, 0.000498, 8.019757]], "positions": [[1.132831, 1.595156, 8.019082], [3.891869, 1.164371, 0.000858], [1.563131, 4.291127, 8.018899], [4.322169, 3.860342, 0.000675], [0.000846, 0.000125, 2.004939], [2.726785, 2.727625, 2.004939], [1.563131, 1.16462, 4.010736], [4.322169, 1.594907, 4.009203], [1.132831, 3.860591, 4.010553], [3.891869, 4.290878, 4.00902], [5.454154, 0.000374, 6.014817], [2.728215, 2.727874, 6.014817], [0.0, -0.0, 0.0], [2.7275, 2.7275, -0.0], [0.0, 0.000249, 4.009878], [2.7275, 2.727749, 4.009878], [2.727086, 0.000125, 2.004939], [-0.000701, 2.727625, 2.004939], [2.727914, 0.000374, 6.014817], [0.000701, 2.727874, 6.014817]]}}], "superlattice": {"thicknesses_A": {"K₀.₅Na₀.₅TaO₃": 22.1, "LaAl₀.₇₅Sc₀.₂₅O₃": 25.1}, "atoms_held": [1, 3, 6, 8, 11, 14, 17, 20, 23, 26, 29, 31, 34, 36, 39, 42, 45, 48, 51, 53, 56, 59, 63, 66, 70, 73, 76, 79, 82, 85, 89, 92, 95, 98, 102, 105, 108, 111, 115, 118], "structure_before_relaxing_A": {"symbols": ["O", "O", "O", "O", "O", "O", "O", "O", "O", "O", "O", "O", "O", "O", "O", "O", "O", "O", "O", "O", "O", "O", "O", "O", "O", "O", "O", "O", "O", "O", "O", "O", "O", "Ta", "Ta", "Ta", "Ta", "Ta", "Ta", "Ta", "Ta", "Ta", "Ta", "Ta", "K", "K", "K", "Na", "Na", "Na", "K", "K", "Na", "Na", "Na", "O", "O", "O", "O", "O", "O", "O", "O", "O", "O", "O", "O", "O", "O", "O", "O", "O", "O", "O", "O", "O", "O", "O", "O", "O", "O", "O", "O", "O", "O", "O", "O", "O", "O", "O", "O", "O", "O", "O", "Al", "Al", "Al", "Al", "Al", "Al", "Al", "Al", "Al", "Al", "Sc", "Sc", "Sc", "La", "La", "La", "La", "La", "La", "La", "La", "La", "La", "La", "La", "La"], "cell": [[5.455, 0.0, 0.0], [0.0, 5.455, 0.0], [-0.021138, 0.175686, 47.197583]], "positions": [[1.111693, 1.770344, 47.196908], [1.132831, 1.595156, 8.019082], [1.132831, 1.595654, 16.038839], [3.891869, 1.164869, 8.020615], [3.891869, 1.165367, 16.040372], [1.541993, 4.466315, 47.196725], [1.563131, 4.291127, 8.018899], [1.563131, 4.291625, 16.038656], [4.322169, 3.86084, 8.020432], [4.322169, 3.861338, 16.040189], [0.000846, 5.455125, 2.004939], [0.000846, 5.455623, 10.024696], [0.000846, 5.456121, 18.044453], [2.726785, 2.727625, 2.004939], [2.726785, 2.728123, 10.024696], [2.726785, 2.728621, 18.044453], [1.563131, 1.16462, 4.010736], [1.563131, 1.165118, 12.030493], [1.563131, 1.165616, 20.05025], [4.322169, 1.594907, 4.009203], [4.322169, 1.595405, 12.02896], [4.322169, 1.595903, 20.048717], [1.132831, 3.860591, 4.010553], [1.132831, 3.861089, 12.03031], [1.132831, 3.861587, 20.050067], [3.891869, 4.290878, 4.00902], [3.891869, 4.291376, 12.028777], [3.891869, 4.291874, 20.048534], [-0.000846, 5.455374, 6.014817], [-0.000846, 5.455872, 14.034574], [2.728215, 2.727874, 6.014817], [2.728215, 2.728372, 14.034574], [2.728215, 2.72887, 22.054331], [0.0, -0.0, 0.0], [0.0, 5.455498, 8.019757], [0.0, 5.455996, 16.039514], [2.7275, 2.727998, 8.019757], [2.7275, 2.728496, 16.039514], [0.0, 5.455249, 4.009878], [0.0, 5.455747, 12.029635], [0.0, 5.456245, 20.049392], [2.7275, 2.727749, 4.009878], [2.7275, 2.728247, 12.029635], [2.7275, 2.728745, 20.049392], [2.727086, 5.455125, 2.004939], [2.727086, 5.455623, 10.024696], [2.727086, 5.456121, 18.044453], [-0.000701, 2.727625, 2.004939], [-0.000701, 2.728123, 10.024696], [-0.000701, 2.728621, 18.044453], [2.727914, 5.455374, 6.014817], [2.727914, 5.455872, 14.034574], [0.000701, 2.727874, 6.014817], [0.000701, 2.728372, 14.034574], [0.000701, 2.72887, 22.054331], [1.440867, 1.289298, 23.771641], [1.434363, 1.342934, 31.508026], [1.427859, 1.39657, 39.244411], [4.181361, 1.461012, 24.074884], [4.174857, 1.514648, 31.811269], [4.168353, 1.568284, 39.547654], [4.182987, 1.446233, 0.086456], [1.270387, 4.023546, 23.901973], [1.263883, 4.077182, 31.638358], [1.257379, 4.130817, 39.374743], [4.010881, 4.195258, 24.205216], [4.004377, 4.248894, 31.941601], [3.997873, 4.30253, 39.677986], [4.012507, 4.18048, 0.216788], [0.220155, 0.133828, 25.893432], [0.213651, 0.187464, 33.629817], [0.207147, 0.2411, 41.366202], [2.509933, 2.660666, 25.82151], [2.503429, 2.714302, 33.557895], [2.496925, 2.767938, 41.29428], [1.04362, 1.59495, 28.062326], [1.037116, 1.648586, 35.798711], [1.030612, 1.702222, 43.535096], [3.895115, 1.086242, 27.758129], [3.888611, 1.139878, 35.494514], [3.882107, 1.193514, 43.230899], [1.550129, 4.451951, 27.955113], [1.543625, 4.505587, 35.691498], [1.537121, 4.559223, 43.427883], [4.401625, 3.943242, 27.650915], [4.395121, 3.996878, 35.3873], [4.388617, 4.050515, 43.123685], [5.231593, 5.35073, 22.083424], [5.225089, 5.404366, 29.819809], [5.218585, 5.458002, 37.556194], [5.212081, 5.511638, 45.292579], [2.935311, 2.877528, 29.891732], [2.928807, 2.931164, 37.628117], [2.922303, 2.9848, 45.364502], [-0.001626, 5.469778, 23.988428], [-0.00813, 5.523414, 31.724813], [-0.014634, 5.57705, 39.461198], [2.725874, 2.742278, 23.988428], [2.71937, 2.795914, 31.724813], [2.712866, 2.84955, 39.461198], [2.7275, 2.7275, -0.0], [-0.004878, 5.496597, 27.856621], [-0.011382, 5.550233, 35.593006], [-0.017886, 5.603869, 43.329391], [2.722622, 2.769096, 27.856621], [2.716118, 2.822732, 35.593006], [2.709614, 2.876368, 43.329391], [2.720058, 5.475241, 25.878183], [2.713554, 5.528877, 33.614568], [2.70705, 5.582512, 41.350953], [0.006583, 2.721476, 25.86203], [7.9e-05, 2.775112, 33.598415], [-0.006425, 2.828748, 41.3348], [2.73169, 5.464316, 22.098674], [2.725186, 5.517952, 29.835059], [2.718682, 5.571588, 37.571444], [2.712178, 0.170225, 45.307829], [5.438662, 2.816717, 29.851211], [5.432158, 2.870353, 37.587596], [5.425654, 2.923988, 45.323981]]}, "structure_after_relaxing_A": {"symbols": ["O", "O", "O", "O", "O", "O", "O", "O", "O", "O", "O", "O", "O", "O", "O", "O", "O", "O", "O", "O", "O", "O", "O", "O", "O", "O", "O", "O", "O", "O", "O", "O", "O", "Ta", "Ta", "Ta", "Ta", "Ta", "Ta", "Ta", "Ta", "Ta", "Ta", "Ta", "K", "K", "K", "Na", "Na", "Na", "K", "K", "Na", "Na", "Na", "O", "O", "O", "O", "O", "O", "O", "O", "O", "O", "O", "O", "O", "O", "O", "O", "O", "O", "O", "O", "O", "O", "O", "O", "O", "O", "O", "O", "O", "O", "O", "O", "O", "O", "O", "O", "O", "O", "O", "Al", "Al", "Al", "Al", "Al", "Al", "Al", "Al", "Al", "Al", "Sc", "Sc", "Sc", "La", "La", "La", "La", "La", "La", "La", "La", "La", "La", "La", "La", "La"], "cell": [[5.455, 0.0, 0.0], [0.0, 5.455, 0.0], [-0.021138, 0.175686, 47.197583]], "positions": [[1.436282, 1.500439, 47.03656], [1.132831, 1.595156, 8.019082], [1.132254, 1.597134, 16.041268], [3.891869, 1.164869, 8.020615], [3.897073, 1.177213, 16.05504], [1.322042, 4.19457, 47.039893], [1.563131, 4.291127, 8.018899], [1.56001, 4.293965, 16.026384], [4.322169, 3.86084, 8.020432], [4.312833, 3.870476, 16.061857], [0.078015, 5.407708, 2.037263], [0.000846, 5.455623, 10.024696], [0.031709, 5.434279, 18.055693], [2.62932, 2.742786, 1.99911], [2.726785, 2.728123, 10.024696], [2.671222, 2.74214, 18.057829], [1.555676, 1.147693, 4.02353], [1.563131, 1.165118, 12.030493], [1.668365, 1.090356, 20.200474], [4.310139, 1.574874, 3.957794], [4.322169, 1.595405, 12.02896], [4.392592, 1.671915, 19.949727], [1.111395, 3.849556, 4.07988], [1.132831, 3.861089, 12.03031], [1.115962, 3.850711, 20.11351], [3.892527, 4.285753, 3.982334], [3.891869, 4.291376, 12.028777], [3.797924, 4.412624, 20.102131], [-0.021448, 5.476163, 6.028749], [-0.000846, 5.455872, 14.034574], [2.753177, 2.71947, 6.02306], [2.728215, 2.728372, 14.034574], [2.860983, 2.748127, 22.022781], [-0.005097, 0.002728, 0.142673], [0.0, 5.455498, 8.019757], [0.001403, 5.460056, 16.041844], [2.7275, 2.727998, 8.019757], [2.723928, 2.734203, 16.036608], [-0.000832, 5.452992, 4.083832], [0.0, 5.455747, 12.029635], [-0.001665, 5.469735, 20.079091], [2.710078, 2.729512, 3.929747], [2.7275, 2.728247, 12.029635], [2.750813, 2.738413, 20.069859], [2.741718, 5.474871, 1.962941], [2.727086, 5.455623, 10.024696], [2.725341, 5.47323, 18.03633], [-0.008288, 2.746565, 2.057725], [-0.000701, 2.728123, 10.024696], [0.030747, 2.758459, 18.006038], [2.72563, 5.448329, 6.014264], [2.727914, 5.455872, 14.034574], [-0.022716, 2.715539, 6.026391], [0.000701, 2.728372, 14.034574], [-0.006953, 2.727903, 22.284174], [1.413068, 1.328146, 23.861147], [1.434363, 1.342934, 31.508026], [1.429872, 1.396226, 39.264199], [4.082554, 1.365956, 24.053302], [4.174857, 1.514648, 31.811269], [4.170863, 1.570893, 39.556033], [4.177449, 1.476069, 0.061433], [1.365117, 4.115459, 23.875051], [1.263883, 4.077182, 31.638358], [1.255968, 4.131126, 39.365596], [4.054009, 4.154784, 24.093077], [4.004377, 4.248894, 31.941601], [3.996052, 4.308068, 39.663558], [4.02311, 4.138359, 0.014279], [0.177826, 0.091891, 25.880731], [0.213651, 0.187464, 33.629817], [0.199695, 0.205139, 41.358243], [2.546117, 2.728863, 25.801955], [2.503429, 2.714302, 33.557895], [2.508131, 2.803618, 41.290502], [1.036039, 1.595023, 28.008703], [1.037116, 1.648586, 35.798711], [1.015012, 1.728472, 43.466077], [3.881027, 1.066961, 27.757763], [3.888611, 1.139878, 35.494514], [3.877295, 1.186025, 43.198016], [1.558139, 4.455944, 27.959985], [1.543625, 4.505587, 35.691498], [1.557404, 4.582355, 43.437511], [4.421536, 3.91672, 27.650022], [4.395121, 3.996878, 35.3873], [4.410015, 4.046103, 43.173877], [5.339949, 5.489467, 22.021492], [5.230037, 5.410896, 29.81503], [5.218585, 5.458002, 37.556194], [5.27081, 5.602717, 45.249306], [2.931604, 2.870051, 29.88524], [2.928807, 2.931164, 37.628117], [2.892847, 2.883399, 45.358773], [0.017335, 5.478769, 23.984508], [-0.00813, 5.523414, 31.724813], [-0.016478, 5.573941, 39.452843], [2.71227, 2.731491, 23.946538], [2.71937, 2.795914, 31.724813], [2.714954, 2.857088, 39.457984], [2.745391, 2.735196, 0.100652], [-0.009184, 5.486827, 27.842506], [-0.011382, 5.550233, 35.593006], [-0.007128, 5.615233, 43.285064], [2.725615, 2.765402, 27.839166], [2.716118, 2.822732, 35.593006], [2.713162, 2.879335, 43.331729], [2.719542, 5.455386, 25.887808], [2.713554, 5.528877, 33.614568], [2.704074, 5.58852, 41.33083], [0.004061, 2.718927, 25.778796], [7.9e-05, 2.775112, 33.598415], [-0.004248, 2.837008, 41.328727], [2.742833, 5.449587, 22.315567], [2.726478, 5.51588, 29.832695], [2.718682, 5.571588, 37.571444], [2.720244, 0.188107, 45.289096], [5.442787, 2.8126, 29.823051], [5.432158, 2.870353, 37.587596], [5.424898, 2.921467, 45.308896]]}}, "run_times": ["r²SCAN relaxation of a strained layer in the DFT code, 4 runs (20 atoms): 47 to 76 s each on 16 vCPUs (AMD EPYC, Intel Xeon).", "r²SCAN bands and permittivity of a strained layer in the DFT code, 2 runs (20 atoms): 66 to 133 s each on 16 vCPUs (AMD EPYC, Intel Xeon).", "r²SCAN, HSE06, dielectric-dependent hybrid and spin–orbit levels of a strained layer in the DFT code, 2 runs (20 atoms): 80 to 95 s each on 16 vCPUs (AMD EPYC).", "r²SCAN relaxation of the superlattice (120 atoms): 308 s on 16 vCPUs (AMD EPYC)."]}